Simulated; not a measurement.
{"formula": "C13H14FeO5", "space_group": "P-1", "property": "spin–orbit splittings at the band edges", "method": {"name": "r²SCAN with spin–orbit coupling", "program": "dft", "known_error": "In our tests on 11 semiconductors with no atom heavier than tellurium, r²SCAN's split-off energies were typically 5% under the measured ones (in Carrier and Wei, arXiv:cond-mat/0403409), while its gaps are usually too narrow, and its spin splittings have had only one test against measurement (Sakano et al., arXiv:1205.3005)."}, "notes": ["The bands, and so the gap, were made self-consistent with spin–orbit coupling, with no atom moved.", "The crystal has an inversion, which with time reversal keeps every level twofold, so no band's spins are split.", "Coordinates of k are in the reciprocal axes of the conventional cell.", "The remaining notes are on the crystal's structure and ground state.", "In a crystal of molecules, the gap in r²SCAN+rVV10 was typically 35 to 45% narrower than by G₀W₀ in our tests."], "structure": {"cell": {"a": 5.992, "b": 7.369, "c": 14.678, "alpha": 78.05, "beta": 89.88, "gamma": 78.69}, "sites": [["Fe", "2i", 0.1358, 0.1479, 0.2318], ["H", "2i", 0.05, 0.2947, 0.5175], ["H", "2i", 0.054, 0.7879, 0.2268], ["H", "2i", 0.1487, 0.3176, 0.6278], ["H", "2i", 0.1701, 0.0908, 0.6023], ["H", "2i", 0.1775, 0.9658, 0.4659], ["H", "2i", 0.1705, 0.387, 0.9601], ["H", "2i", 0.2297, 0.4851, 0.352], ["H", "2i", 0.3243, 0.5075, 0.4625], ["H", "2i", 0.3284, 0.1533, 1.0066], ["H", "2i", 0.427, 0.1645, 0.3761], ["H", "2i", 0.4411, 0.8169, 0.4608], ["H", "2i", 0.3909, 0.9263, 0.7675], ["H", "2i", 0.4686, 0.3448, 0.9889], ["H", "2i", 0.4846, 0.5679, 0.3626], ["C", "2i", 0.0364, 0.8451, 0.8663], ["C", "2i", 0.0635, 0.2321, 0.5921], ["C", "2i", 0.0665, 0.7722, 0.691], ["C", "2i", 0.1587, 0.8524, 0.2659], ["C", "2i", 0.1739, 0.7746, 0.3709], ["C", "2i", 0.2167, 0.3631, 0.1818], ["C", "2i", 0.2919, 0.9019, 0.418], ["C", "2i", 0.313, 0.5713, 0.388], ["C", "2i", 0.3329, 0.2899, 0.9612], ["C", "2i", 0.3546, 0.9046, 0.2213], ["C", "2i", 0.3683, 0.0562, 0.348], ["C", "2i", 0.3855, 0.2651, 0.8648], ["C", "2i", 0.4688, 0.0153, 0.2648], ["O", "2i", 0.1521, 0.8473, 0.9284], ["O", "2i", 0.1913, 0.7177, 0.6385], ["O", "2i", 0.2697, 0.5015, 0.1459], ["O", "2i", 0.2763, 0.3466, 0.7943], ["O", "2i", 0.4195, 0.8677, 0.1345]], "relaxed_in": "r²SCAN+rVV10", "starting_structure": "a measured one from the Crystallography Open Database"}, "values": {"r²SCAN_gap_without_the_coupling_eV": 3.95, "r²SCAN_gap_with_the_coupling_eV": 3.95, "valence_top_at": "zone-boundary point k = (0.5, 0.5, 0)", "conduction_bottom_at": "near k = (0.21, 0.46, 0.08)", "valence_spin_splitting_meV": 0, "valence_spin_splitting_coefficient_α_eV_Å": 0, "conduction_spin_splitting_meV": 0, "conduction_spin_splitting_coefficient_α_eV_Å": 0}, "ground_state": {"method": "r²SCAN+rVV10", "program": "dft", "energy_above_hull_meV_per_atom": 218, "magnetic_order": "none"}, "notes_on_the_results": {"notes": ["Without the coupling, neither edge is a threefold level that lies clear of the other bands, so no split-off energy is given.", "The remaining notes are on the crystal's structure and ground state.", "Its volume ends 6% smaller than in the measured structure from which it began. The calculation leaves out thermal and zero-point expansion."]}, "run_times": {"this_property": ["r²SCAN single point, 2 runs (66 atoms): 9 s (18 k-points) and 20 s (72 k-points) on 16 vCPUs (AMD EPYC).", "r²SCAN single point with band energies, 2 runs (66 atoms, 18 k-points): 24 s (bands at 83 k-points) and 40 s (bands at 52 k-points) on 16 vCPUs.", "r²SCAN+SOC single point with band energies (66 atoms, 18 k-points, with a search for the band edges over many further k-points): 31 s on 16 vCPUs (AMD EPYC).", "Together these used 33 vCPU-minutes."]}}